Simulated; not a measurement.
{"step": "Hf(cyclo[CCHCHCHCH])Cl* → Hf(cyclo[CCHCHCHCH])* + Cl*", "face": "HfN(100)", "about": "Part of a network of reactions for the thermal atomic layer deposition of HfN on itself. The slab was cut from the crystal at rev-vdW-DF2's lattice (a = 4.529 Å), and is 6.9 Å thick, with its lowest 50% of atoms held and Hf and N outermost. In rev-vdW-DF2 it had the lowest surface energy of 6 endings with the film's own formula, of 6 low-index faces that aren't polar, each in its smallest cell. In rev-vdW-DF2's tests of this slab with Cl, CO and an adatom, a finer k-mesh than the energies' moved an energy of adsorption by up to 0.02 eV (1.1%), a wider cell (where the site was the same) by 0.01 eV (0.6%), and more held layers by 0.07 eV (3.0%), where the percentages are of those energies' mean size. Its low work function can bring the program's warning of density in the vacuum, but 7.5 Å more vacuum moved the energies of NH₃, NH₂ and Br by at most 0.001 eV (0.1% of their binding). Vibrations are taken on a rigid slab, so by the reduced mass the stretch of a bond to one of its N, other than H's, can be a quarter or more too low.", "method": "Plane-wave PAW DFT in our DFT code. rev-vdW-DF2 made the structures and vibrations, from starts that learned potentials proposed, and r²SCAN+rVV10, optB88-vdW and RPBE are single points on those structures. optB88-vdW is close kin to rev-vdW-DF2, so their agreement shows little, and RPBE has no dispersion, so it binds large fragments too weakly. A star marks what is adsorbed. Each fragment is alone in its cell on a clean face, where a film that grows is crowded and rough. Energies are electronic, with no zero-point energy unless they say so. The slab is Hf40N40, with its lowest 40 atoms held, in a cell of 1.03 nm² by 25 Å, with a dipole correction. Its k-mesh is 2×2 shifted for structures and 3×3 for energies, which are extrapolated from a Gaussian smearing of 0.2 eV. Each energy had a search for lower electronic states. rev-vdW-DF2's also tested for a magnet, and the other methods have spin only where it found one. Wavenumbers are with the slab held still, so by the reduced mass the stretch of a bond to one of its atoms is too low, by up to about half where that atom is much the lighter. Reactants and products are each at their lowest found, and apart, from runs that aren't among those timed here. Atoms count as bonded within 1.22 times the sum of their covalent radii plus 0.1 Å, and hollows of different stacking aren't told apart.", "search": "The learned potential PET-MAD began 18 scans and 40 guesses with the bonds half made, and refined the lowest, which it also tried at 24 other places. Another learned potential climbed from 32 copies of the lowest tops. DFT tried 3 of the lowest paths, and a lower one may exist. Moves between sites and conformers are taken to be faster than the step. One calculator jumped between all these structures, which is the likely cause of any warning on its trajectory's energy.", "known_errors": ["Against 15 barriers of small molecules on Ru, Rh, Ir and NiAl, derived from measurements (three are those of functionals that match molecular beams, one of them RPBE), the mean absolute error was 0.41 eV (46% of the mean size) in rev-vdW-DF2, 0.50 (55%) in r²SCAN+rVV10, 0.35 (39%) in optB88-vdW and 0.16 (18%) in RPBE. On average rev-vdW-DF2 put the 7 from the gas 0.56 eV (77%) too low, the 5 splittings on the surface 0.29 eV (31%) too low and the 3 recombinations 0.28 eV (22%) too high. In rev-vdW-DF2, 29 differences between them of over 0.2 eV (0.87 on average) were 58% off, and 86% had the right sign. So rev-vdW-DF2 missed our pass mark (0.2 eV and 25%, with differences under 50% off and 85% right in sign). RPBE met it. Trends between faces are barely tested. No measured case had a halogen, a precursor or a large ligand, or was on Mo or a silicide.", "In all 26 whole reactions that were checked against tabulated enthalpies (of metal halides, carbonyls and RuO₄), all four methods put the way from the gaseous precursor to the film too far uphill, by a mean 1.6 to 1.9 eV a molecule (47% to 57% of the mean size). Their spread doesn't show this error, and how it's shared among the steps is unknown.", "A random 162 steps were searched again on PET-MAD alone, about three times as hard and from another seed. In rev-vdW-DF2 its top was over 0.1 eV lower (about 14% of a typical barrier) in 24, and that much higher in 11. Only 10 of the lower ones were converged saddles that lead to the products, and those were at most 0.5 eV lower.", "As a test of the program alone, VASP made r²SCAN+rVV10 single points on the same structures for 1099 steps of smaller fragments without spin. Its barriers differed from our DFT code's by a mean 0.004 eV (0.6% of their mean size), and by at most 0.03."], "outcome": "The top is a saddle that was converged on DFT's forces, with a negative curvature along its mode. DFT relaxations from its two sides gave the structures before and after it. Those could stop at 0.05 eV/Å, so either may be a shelf and no true minimum.", "top_above_the_reactants_eV": {"rev-vdW-DF2": 1.21, "r²SCAN+rVV10": 1.27, "optB88-vdW": 1.17, "RPBE": 1.18, "range": "0.10 eV, 8% of their mean size (0.10 eV without RPBE)"}, "reaction_energy_eV": {"rev-vdW-DF2": 0.95, "r²SCAN+rVV10": 0.81, "optB88-vdW": 0.9, "RPBE": 0.72, "range": "0.23 eV, 27% of their mean size (0.14 eV without RPBE)", "signs": "agree"}, "rates": {"about": "By transition-state theory, at kT/h over the highest in free energy of the top and the two sides, with no tunnelling, diffusion or count of equivalent paths. Where two fragments meet, a constant is per site, and is to be multiplied by both coverages. The adsorbate's atoms vibrate harmonically on a rigid slab, with imaginary modes and those under 50 cm⁻¹ raised to that, which understates the entropy of what is loosely bound.", "°C": [200, 300, 400], "forward": {"rev-vdW-DF2_zero_point_change_to_the_top_eV": -0.01, "rev-vdW-DF2_prefactor_over_the_top_at_300_°C_per_s": "5.4e+12", "log10_rate_constant_per_s": {"rev-vdW-DF2": [-0.1, 2.2, 3.8], "r²SCAN+rVV10": [-0.6, 1.7, 3.4], "optB88-vdW": [0.4, 2.5, 4.1], "RPBE": [0.3, 2.5, 4.0], "range": [1.0, 0.8, 0.7], "range_without_RPBE": [1.0, 0.8, 0.7]}}, "backward": {"rev-vdW-DF2_zero_point_change_to_the_top_eV": 0.0, "rev-vdW-DF2_prefactor_over_the_top_at_300_°C_per_s": "1.6e+12", "log10_rate_constant_per_s": {"rev-vdW-DF2": [9.4, 9.9, 10.3], "r²SCAN+rVV10": [7.4, 8.2, 8.8], "optB88-vdW": [9.3, 9.8, 10.2], "RPBE": [7.3, 8.2, 8.8], "range": [2.1, 1.7, 1.5], "range_without_RPBE": [2.0, 1.7, 1.5]}}}, "in_rev-vdW-DF2": {"apart": {"Hf(cyclo[CCHCHCHCH])Cl*": "Hf to 4 Hf and 1 N; C to 1 Hf; Cl to 1 Hf", "Hf(cyclo[CCHCHCHCH])*": "Hf to 4 Hf and 1 N; C to 1 Hf", "Cl*": "Cl to 1 Hf"}, "along_the_path": {"before": {"eV_against_the_top_on_the_structures_mesh": -1.2, "parting_Hf1–Cl11_Å": 2.47, "bonded": "Hf to 4 Hf and 1 N; C to 1 Hf; Cl to 1 Hf"}, "top": {"eV_against_the_top_on_the_structures_mesh": 0.0, "parting_Hf1–Cl11_Å": 3.92, "bonded": "Hf to 4 Hf and 1 N; C to 1 Hf; Cl to 2 Hf"}, "after": {"eV_against_the_top_on_the_structures_mesh": -0.06, "parting_Hf1–Cl11_Å": 4.55, "bonded": "Hf to 4 Hf and 1 N; C to 1 Hf; Cl to 1 Hf"}}, "at_the_top": {"bonds_to_the_slab_Å": {"Hf1–N(s)": [2.13], "Hf1–Hf(s)": [3.12, 3.12, 3.18, 3.19], "C2–Hf(s)": [2.27], "Cl11–Hf(s)": [2.58, 3.14]}, "own_bonds_Å": {"Hf1–C2": 2.33, "Hf1–C3": 2.44, "C2–C3": 1.45, "Hf1–C5": 2.59, "C3–C5": 1.42, "Hf1–C7": 2.59, "C5–C7": 1.42, "Hf1–C9": 2.43, "C2–C9": 1.45, "C7–C9": 1.42}, "bader_charge_e": -0.81, "bader_charges_e": {"Hf1": 1.07, "C2": -0.59, "C3": -0.17, "C5": -0.16, "C7": -0.16, "C9": -0.18, "Cl11": -0.74}, "work_function_eV": {"clean": 2.87, "with_it": 3.54}, "d_band_centre_of_the_bonded_atoms_when_clean_eV": 1.44, "largest_move_of_a_slab_atom_Å": 0.21, "wavenumbers_cm-1": "47i 50 64 71 107 138 140 183 220 220 306 356 587 637 772 776 824 834 836 867 1004 1018 1041 1107 1146 1263 1322 1390 1396 3100 3108 3118 3128", "structure_Å": "Hf1 0.00 0.00 2.12; C2 -1.05 -2.07 2.32; C3 0.14 -2.21 3.14; H4 1.00 -2.83 2.88; C5 0.04 -1.40 4.29; H6 0.79 -1.30 5.08; C7 -1.23 -0.76 4.26; H8 -1.61 -0.07 5.02; C9 -1.89 -1.18 3.08; H10 -2.88 -0.85 2.78; Cl11 0.35 3.90 2.36; Hf(s) 1.03 2.00 -0.05; Hf(s) 2.09 -1.11 -0.02; Hf(s) -2.06 0.94 -0.04; Hf(s) -1.03 -2.20 0.06; N(s) 0.01 -0.11 -0.01; Hf(s) 0.02 4.92 0.01"}}, "run_times": ["a search for a fragment's poses with the learned potential PET-MAD (91 atoms): 1,209 s on 16 vCPUs (Intel Xeon).", "a search for a step's saddles with the learned potential PET-MAD (91 atoms): 337 s on 16 vCPUs (AMD EPYC).", "rev-vdW-DF2 search for a saddle and its ends in our DFT code, with the learned potential PET-MAD choosing the steps, 2 runs (91 atoms): 591 to 943 s each on 16 vCPUs (AMD EPYC).", "rev-vdW-DF2 relaxation of a slab in our DFT code (80 atoms): 41 s on 16 vCPUs (AMD EPYC).", "rev-vdW-DF2 single point on a slab in our DFT code, with a search for lower electronic states, 3 runs (80 to 91 atoms): 50 to 641 s each on 16 vCPUs (AMD EPYC, Intel Xeon).", "r²SCAN+rVV10 single point on a slab in our DFT code, with a search for lower electronic states, 2 runs (80 to 91 atoms): 173 to 185 s each on 16 vCPUs (AMD EPYC).", "optB88-vdW single point on a slab in our DFT code, with a search for lower electronic states, 2 runs (80 to 91 atoms): 68 to 105 s each on 16 vCPUs (AMD EPYC).", "RPBE single point on a slab in our DFT code, with a search for lower electronic states, 2 runs (80 to 91 atoms): 60 to 85 s each on 16 vCPUs (AMD EPYC).", "searches for saddles and their ends with a learned potential, and not DFT (91 atoms): 19 s on one shared H100.", "rev-vdW-DF2 force constants of an adsorbate by finite differences in our DFT code, 2 runs (91 atoms): 796 to 1,333 s each on 16 vCPUs (Intel Xeon)."]}